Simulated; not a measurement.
{"formula": "Ca5Mn8O13", "space_group": "R3m", "property": "band gap and magnetic moments under pressure", "method": {"name": "r²SCAN+U (U = 1.7 eV on Mn), from cells of slightly less and more volume with the shape and atoms relaxed, at 0 K", "program": "dft", "known_error": "In our tests of r²SCAN on nine mostly stiff crystals without moments, the gap's dE/d ln V was on average 1.0 eV from the measured one and its dE/dP 7 meV per GPa, though a soft crystal's error per GPa can be many times that, and those tests say nothing of a magnet's slopes."}, "notes": ["The remaining notes are on the crystal's structure and ground state.", "In our tests on oxides of divalent Mn or Ni, the gap in r²SCAN with a U was mostly too narrow, by up to 1.8 eV.", "r²SCAN+U can choose the wrong magnetic order, or give one to a crystal that really has none."], "caution": "The crystal's structure or ground state is in some doubt; see the notes after the results.", "structure": {"cell": {"a": 3.256, "c": 101.618}, "sites": [["Ca", "3a", 0, 0, 0], ["Ca", "3a", 0, 0, 0.0764], ["Ca", "3a", 0, 0, 0.1564], ["Ca", "3a", 0, 0, 0.4618], ["Ca", "3a", 0, 0, 0.8509], ["Mn", "3a", 0, 0, 0.2345], ["Mn", "3a", 0, 0, 0.3073], ["Mn", "3a", 0, 0, 0.3836], ["Mn", "3a", 0, 0, 0.5436], ["Mn", "3a", 0, 0, 0.6164], ["Mn", "3a", 0, 0, 0.6927], ["Mn", "3a", 0, 0, 0.7691], ["Mn", "3a", 0, 0, 0.9254], ["O", "3a", 0, 0, 0.0382], ["O", "3a", 0, 0, 0.1148], ["O", "3a", 0, 0, 0.1979], ["O", "3a", 0, 0, 0.2709], ["O", "3a", 0, 0, 0.347], ["O", "3a", 0, 0, 0.4234], ["O", "3a", 0, 0, 0.5036], ["O", "3a", 0, 0, 0.58], ["O", "3a", 0, 0, 0.653], ["O", "3a", 0, 0, 0.7293], ["O", "3a", 0, 0, 0.8091], ["O", "3a", 0, 0, 0.8891], ["O", "3a", 0, 0, 0.9618]], "relaxed_in": "r²SCAN+U (U = 1.7 eV on Mn)", "starting_structure": "a calculated one from the Materials Project"}, "values": {"gap_slope_with_pressure_meV_per_GPa": 23.0, "gap_slope_with_log_volume_eV": -3.27, "least_direct_gap_slope_with_log_volume_eV": -3.27, "log_moment_slope_with_log_volume": 0.09, "hydrostatic_bulk_modulus_GPa": 142}, "ground_state": {"method": "r²SCAN+U", "program": "dft", "energy_above_hull_meV_per_atom": 24, "band_gap_eV": 2.3, "magnetic_order": "ferrimagnetic", "kind_of_order_is_decided_in_this_method": false}, "notes_on_the_results": {"notes": ["With 2% less and more volume (steps of 0.02 in ln V), and the shape and atoms relaxed, in the same magnetic order, the pressure changes by +2.96 and −2.71 GPa, which is a bulk modulus of 142 GPa. Each 1% of volume changes a by 0.32% and c by 0.36%.", "The r²SCAN+U gap changes by +66 meV when squeezed and by −65 meV when stretched, so dE/d ln V is −3.27 eV and dE/dP is 23.0 meV per GPa.", "The gap stays direct, so the least direct gap has nearly the same slope.", "The integral of the spin density's size, which is 1.48 μB per atom, changes by −0.18% when squeezed and by +0.17% when stretched, so d ln m/d ln V is 0.09.", "The remaining notes are on the crystal's structure and ground state.", "The magnetic order is undecided, since the lowest states are too close to rank with confidence. Its opposed Mn moments are equal, as in an antiferromagnet, and it counts as ferrimagnetic only because no symmetry relates their sites."]}, "run_times": {"this_property": ["r²SCAN+U relaxation in a fixed cell, 5 runs (26 atoms, 169 k-points, spin-polarised): from 28 s (2 steps) to 69 s (3 steps) on 16 vCPUs, summing to 3.7 min.", "r²SCAN+U single point with band energies, 3 runs (26 atoms, 169 k-points, bands at 19 k-points, spin-polarised): 22 to 45 s each on 16 vCPUs (AMD EPYC), summing to 1.8 min.", "Together these used 88 vCPU-minutes."]}}